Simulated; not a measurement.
{"molecule": "MnS", "what": "How manganese monosulfide ionises, takes up an electron and breaks into ions, in the gas", "formula": "MnS", "about": "Each species is calculated as one molecule in vacuum, in its lowest form found. Molecules are chosen to fill series, and some have never been made.", "series": ["The ions of MS, in the gas", "Ions by the loss of S from MS, in the gas"], "method": {"program": "PySCF 2.15.1, with density fitting. Our own code converges most of its orbitals, by direct minimisation, moves the atoms, and does some of its sums in a faster order.", "structures": "Relaxed in ωB97X-D3(BJ) and def2-TZVP (def2-SVP on C and H past 12 atoms), with core potentials beyond Kr, and with diffuse s and p functions for an anion. Differences of its forces gave the harmonic vibrations. Hirshfeld's charges and spins rest on spherical, spin-restricted Hartree–Fock atoms in their ground configurations, with fractional fillings.", "search": "A neutral's shapes, conformers and spins were searched with the learned potential OrbMol-v2, and then with DFT. Each ion was relaxed in its likely spins, first in def2-SVP, from the neutral's structure, from forms that the potential proposed and, with up to 8 atoms, from stretched and bent ones. It's the lowest form that any start reached, even if its bonds changed. Other isomers weren't searched for, and may lie lower.", "energies": "Differences of single points on those structures, with all electrons and scalar relativity (X2C), in x2c-TZVPPall with diffuse s, p and d functions (on H, x2c-TZVPall with a diffuse s). Each electronic state is the lowest found in ωB97X-D3(BJ), and the other methods start from it. Open shells are unrestricted, and so is a singlet where that was found to lower it. The main method is ωB97M-V, whose VV10 term is added after convergence, and B2GP-PLYP is a double hybrid. Each species has the spin that is lowest in ωB97M-V, unless all three other functionals put another lower. PBE0, and r²SCAN more so, tend to spread a hole or an extra electron too widely, which makes such ions too stable. An anion counts only if it holds its electron, in ωB97M-V and at its own structure, since the energy of one that doesn't depends on the basis.", "CCSD(T)": "On BHandHLYP's determinant of the same state, in x2c-QZVPPall with diffuse s to f functions (on H, x2c-TZVPPall with diffuse s and p). The empty orbitals are cut to the natural ones with fillings over about 10⁻⁴, and MP2 adds the rest. The valence is correlated, with the outer core of groups 1 to 12 and the filled d shell of groups 13 and 14. It isn't extrapolated to a complete basis.", "shared_terms": "Every method's value includes the same spin–orbit shift, from two-component X2C with Boettger's screening, in a split-valence basis, with 30% exact and 70% non-collinear Slater exchange, whose spin part is scaled where a transition metal's spin would otherwise change. In tests that scaling itself lowered a state by up to 0.14 eV (2% of an ionisation energy), and which states had it isn't recorded. The shift can also miss much of a degenerate level's lowering, which matters most in small radicals of heavy metals. Adiabatic values and thresholds are for 0 K, with the same unscaled zero-point energies. Vertical ones have none. An affinity is positive where the anion lies below the neutral."}, "checks_against_measurements": ["On 24 measured vertical ionisation energies of transition metals' compounds (d⁰ and d¹⁰ halides and oxides, metallocenes and two carbonyls), ωB97M-V is off by a mean of 0.22 eV (2.3%), which passes the limit of 5% that was set beforehand, as do its trends. It had no case like this one, so this counts as unchecked.", "On 23 measured adiabatic ionisation energies of transition metals' compounds (small oxides, carbonyls, Cp compounds and three monofluorides), ωB97M-V is off by a mean of 0.22 eV (2.9%), which passes the limit of 5% that was set beforehand, as do its trends. It had no case like this one, so this counts as unchecked.", "On 36 measured adiabatic electron affinities of transition metals' compounds (mostly oxides and carbonyls, with only two halides), ωB97M-V is off by a mean of 0.20 eV (9.8%), which passes the limit of 12% that was set beforehand, as do its trends. It had no case like this one, so this counts as unchecked.", "On 14 measured vertical detachment energies (two thirds of them of metal halides' closed-shell anions), ωB97M-V is off by a mean of 0.13 eV (2.7%), but that is too few to judge. It gave no value for 1 more. Its mean signed error is -2.0%, and its largest is 0.22 eV. Its differences between related molecules are 17% off, and 5 of the 5 that are clearly not zero have the right sign. The other methods' mean errors are PBE0-D3(BJ) 11.1% on 14, r²SCAN-D4 15.0% on 14, B2GP-PLYP-D3(BJ) 5.4% on 14, CCSD(T) 1.2% on 14.", "On 16 measured thresholds of dissociative ionisation (of halomethanes, three hydrides and three carbonyls), ωB97M-V is off by a mean of 0.25 eV (2.1%), which passes the limit of 3% that was set beforehand, as do its trends. It had no case like this one, so this counts as unchecked.", "Vertical affinities and the other thresholds have no check of their own."], "check_of_the_search": "120 of these molecules, of up to 25 atoms, were drawn at random and calculated again from other starts, with twice the search. Of 63 main-group ones, 59 kept their ionisation energies and adiabatic affinity within 0.05 eV (about 0.5% of an ionisation energy), and in 1 a value changed by over 0.2 eV or only one search found the ion. Of 57 with a transition metal, 54 kept their ionisation energies and adiabatic affinity within 0.05 eV (about 0.5% of an ionisation energy), and in none a value changed by over 0.2 eV or only one search found the ion.", "check_in_a_second_code": "Psi4 1.11 repeated ωB97M-V's single points for 56 small molecules drawn at random, from its own first guess and with no search for the electronic state. Of 99 adiabatic ionisation energies and affinities, 88 agree within 0.02 eV (about 0.2% of an ionisation energy, or 1% of an affinity), and 9 differ by over 0.1 eV. In 8 of those Psi4's total energies are the higher, as they would be if it stopped in a higher state. The median difference is 0.3 meV. ", "doubts": ["Some of these results are doubtful; see the notes after them."], "ionisation": {"vertical_ionisation_energy": {"eV": {"ωB97M-V": 8.02, "PBE0-D3(BJ)": 8.14, "r²SCAN-D4": 8.28, "B2GP-PLYP-D3(BJ)": 8.06, "CCSD(T)": 8.16}, "agreement": "They agree on its sign, and span 0.26 eV (3% of ωB97M-V's).", "of_which_eV": {"spin–orbit": 0.0}}, "adiabatic_ionisation_energy": {"eV": {"ωB97M-V": 7.93, "PBE0-D3(BJ)": 8.06, "r²SCAN-D4": 8.25, "B2GP-PLYP-D3(BJ)": 7.93, "CCSD(T)": 8.08}, "agreement": "They agree on its sign, and span 0.32 eV (4% of ωB97M-V's).", "of_which_eV": {"zero-point": -0.01, "spin–orbit": 0.0}}, "the_ion's_relaxation_from_the_neutral's_structure_in_ωB97M-V_eV": -0.08, "the_orbital_that_is_emptied_in_ωB97M-V": {"percent_on": {"S 3p": 92, "beyond the free atoms' filled and partly filled shells": 5}, "rms_radius_Å": 1.5, "without_that_electron_it_is_a": "quintet"}}, "attachment": {"vertical_electron_affinity": {"eV": {"ωB97M-V": 1.68, "PBE0-D3(BJ)": 1.64, "r²SCAN-D4": 1.61, "B2GP-PLYP-D3(BJ)": 1.69, "CCSD(T)": 1.75}, "agreement": "They agree on its sign, and span 0.14 eV (8% of ωB97M-V's).", "of_which_eV": {"spin–orbit": 0.0}}, "adiabatic_electron_affinity": {"eV": {"ωB97M-V": 1.83, "PBE0-D3(BJ)": 1.77, "r²SCAN-D4": 1.71, "B2GP-PLYP-D3(BJ)": 1.87, "CCSD(T)": 1.89}, "agreement": "They agree on its sign, and span 0.18 eV (10% of ωB97M-V's).", "of_which_eV": {"zero-point": 0.0, "spin–orbit": 0.0}}, "anion's_vertical_detachment_energy": {"eV": {"ωB97M-V": 1.91, "PBE0-D3(BJ)": 1.85, "r²SCAN-D4": 1.83, "B2GP-PLYP-D3(BJ)": 1.95, "CCSD(T)": 1.97}, "agreement": "They agree on its sign, and span 0.14 eV (7% of ωB97M-V's).", "of_which_eV": {"spin–orbit": 0.0}}, "the_ion's_relaxation_from_the_neutral's_structure_in_ωB97M-V_eV": -0.14, "the_extra_electron's_orbital_in_the_relaxed_anion_in_ωB97M-V": {"percent_on": {"Mn 4s": 39, "S 3p": 33, "beyond the free atoms' filled and partly filled shells": 23}, "rms_radius_Å": 2.4, "without_that_electron_it_is_a": "sextet"}}, "breaking": {"a_threshold_is": "The least energy that an electron has to bring, for two parts at rest in their lowest forms. An ion can appear later than that, since no barrier or rate of breaking is calculated, and attachment happens only at the molecule's resonances, which aren't calculated either. A negative threshold means that the step gives out energy. To break a bond into neutrals or an ion pair, an electron usually has to excite the molecule first, which can take several eV more than the energy given. Only the breaks that are listed were calculated, and another, such as one within a ligand or the loss of H2 or HX, may need less.", "breaks": [{"parts": [{"species": "Mn", "name": "manganese atom", "spins": {"Mn": "sextet", "Mn⁺": "septet"}, "in_ωB97M-V_eV": {"adiabatic ionisation energy": 7.56}, "notes": ["The lowest form found of Mn⁻ doesn't hold its electron in ωB97M-V."]}, {"species": "S", "name": "sulfur atom", "spins": {"S": "triplet", "S⁺": "quartet", "S⁻": "doublet"}, "in_ωB97M-V_eV": {"adiabatic ionisation energy": 10.38, "adiabatic electron affinity": 2.13}}], "thresholds": [{"bond dissociation energy at 0 K": "MnS → Mn + S", "eV": {"ωB97M-V": 2.72, "PBE0-D3(BJ)": 3.23, "r²SCAN-D4": 3.77, "B2GP-PLYP-D3(BJ)": 2.66, "CCSD(T)": 2.79}, "agreement": "They agree on its sign, and span 1.11 eV (41% of ωB97M-V's).", "of_which_eV": {"zero-point": -0.03, "spin–orbit": 0.0}}, {"dissociative ionisation": "e⁻ + MnS → Mn⁺ + S + 2 e⁻", "eV": {"ωB97M-V": 10.28, "PBE0-D3(BJ)": 10.35, "r²SCAN-D4": 10.73, "B2GP-PLYP-D3(BJ)": 10.02, "CCSD(T)": 10.19}, "agreement": "They agree on its sign, and span 0.71 eV (7% of ωB97M-V's).", "of_which_eV": {"zero-point": -0.03, "spin–orbit": 0.0}, "dissociation_energy_of_MnS⁺_into_these_in_ωB97M-V_eV": 2.35}, {"dissociative ionisation": "e⁻ + MnS → Mn + S⁺ + 2 e⁻", "eV": {"ωB97M-V": 13.1, "PBE0-D3(BJ)": 13.62, "r²SCAN-D4": 14.14, "B2GP-PLYP-D3(BJ)": 12.92, "CCSD(T)": 13.04}, "agreement": "They agree on its sign, and span 1.22 eV (9% of ωB97M-V's).", "of_which_eV": {"zero-point": -0.03, "spin–orbit": 0.0}, "dissociation_energy_of_MnS⁺_into_these_in_ωB97M-V_eV": 5.17}, {"dissociative attachment": "e⁻ + MnS → Mn + S⁻", "eV": {"ωB97M-V": 0.59, "PBE0-D3(BJ)": 1.16, "r²SCAN-D4": 1.64, "B2GP-PLYP-D3(BJ)": 0.66, "CCSD(T)": 0.77}, "agreement": "They agree on its sign, and span 1.05 eV (178% of ωB97M-V's).", "of_which_eV": {"zero-point": -0.03, "spin–orbit": -0.02}, "dissociation_energy_of_MnS⁻_into_these_in_ωB97M-V_eV": 2.42}, {"ion pair": "e⁻ + MnS → Mn⁺ + S⁻ + e⁻", "eV": {"ωB97M-V": 8.15, "PBE0-D3(BJ)": 8.28, "r²SCAN-D4": 8.6, "B2GP-PLYP-D3(BJ)": 8.02, "CCSD(T)": 8.17}, "agreement": "They agree on its sign, and span 0.58 eV (7% of ωB97M-V's).", "of_which_eV": {"zero-point": -0.03, "spin–orbit": -0.02}}]}], "notes": ["In ωB97M-V the lowest dissociative ionisation here is e⁻ + MnS → Mn⁺ + S + 2 e⁻, at 10.28 eV. It's the lowest in the other methods too."]}, "structures": [{"species": "MnS", "spin": "sextet", "⟨S²⟩_in_ωB97M-V": 8.79, "spins_relaxed": ["doublet", "quartet", "sextet"], "starts_relaxed": {"by the learned potential": 26, "by DFT": 9}, "in_ωB97X-D3(BJ)": {"parts": [{"part": "Mn", "count": 1, "Hirshfeld_charge_e": 0.46, "Hirshfeld_spin": 4.79}, {"part": "S", "count": 1, "distances_Å": {"Mn–S": 2.042}, "Hirshfeld_charge_e": -0.46, "Hirshfeld_spin": 0.21}], "zero_point_energy_eV": 0.033, "harmonic_wavenumbers_cm⁻¹": "532", "atoms_Å": "Mn 0.000 0.000 0.000; S -1.712 0.624 0.923"}}, {"species": "MnS⁺", "spin": "quintet", "⟨S²⟩_in_ωB97M-V": 6.86, "spins_relaxed": ["singlet", "triplet", "quintet", "septet"], "electronic_energies_of_other_low_spins_over_this_one_eV": {"septet": {"ωB97M-V": 0.33, "PBE0-D3(BJ)": 0.31, "r²SCAN-D4": 0.38, "B2GP-PLYP-D3(BJ)": 0.27}}, "starts_relaxed": {"by DFT": 10}, "in_ωB97X-D3(BJ)": {"parts": [{"part": "Mn", "count": 1, "Hirshfeld_charge_e": 0.95, "Hirshfeld_spin": 4.68}, {"part": "S", "count": 1, "distances_Å": {"Mn–S": 2.137}, "Hirshfeld_charge_e": 0.04, "Hirshfeld_spin": -0.68}], "zero_point_energy_eV": 0.027, "harmonic_wavenumbers_cm⁻¹": "438", "atoms_Å": "Mn 0.000 0.000 0.000; S -1.788 0.627 0.988"}}, {"species": "MnS⁻", "spin": "septet", "⟨S²⟩_in_ωB97M-V": 12.01, "spins_relaxed": ["singlet", "triplet", "quintet", "septet"], "electronic_energies_of_other_low_spins_over_this_one_eV": {"quintet": {"ωB97M-V": 0.02, "PBE0-D3(BJ)": 0.28, "r²SCAN-D4": 0.34, "B2GP-PLYP-D3(BJ)": 0.22, "note": "This is a mixture of spins (⟨S²⟩ is 6.76 in ωB97M-V), so the pure quintet's gap may differ much."}}, "starts_relaxed": {"by DFT": 10}, "in_ωB97X-D3(BJ)": {"parts": [{"part": "Mn", "count": 1, "Hirshfeld_charge_e": -0.2, "Hirshfeld_spin": 5.74}, {"part": "S", "count": 1, "distances_Å": {"Mn–S": 2.16}, "Hirshfeld_charge_e": -0.8, "Hirshfeld_spin": 0.26}], "zero_point_energy_eV": 0.028, "harmonic_wavenumbers_cm⁻¹": "456", "atoms_Å": "Mn 0.000 0.000 0.000; S -1.766 0.712 1.019"}}], "notes_on_the_results": {"doubts": ["In ωB97M-V, MnS⁺ is a mixture of spins (⟨S²⟩ is 6.86, against 6.00 for a pure quintet), and no energy is corrected for that.", "The quintet of MnS⁻ lies too close to its septet to be sure of its spin.", "In ωB97M-V, MnS⁺ at the neutral's structure is a mixture of spins (⟨S²⟩ is 6.79, against 6.00 for a pure quintet), and no energy is corrected for that."]}, "run_times": ["search over shapes, conformers and spins, with the learned potential OrbMol-v2 (2 atoms): 9 s on 4 vCPUs (AMD EPYC).", "ωB97X-D3(BJ) relaxations of a neutral species, with its vibrations, and its single points in four functionals and with spin–orbit coupling, and its ions at that structure, its Hartree–Fock orbitals and its dipole in small fields, in PySCF, 3 runs (1 to 2 atoms): 23 to 158 s each on 4 vCPUs (AMD EPYC).", "CCSD(T) in a quadruple-zeta basis, in PySCF, 3 runs (2 atoms): 64 to 124 s each on 8 vCPUs (AMD EPYC).", "ωB97X-D3(BJ) relaxations of a cation, with its vibrations, and its single points in four functionals and with spin–orbit coupling, in PySCF, 3 runs (1 to 2 atoms): 10 to 137 s each on 4 vCPUs (AMD EPYC).", "ωB97X-D3(BJ) relaxations of an anion, with its vibrations, and its single points in four functionals and with spin–orbit coupling, in PySCF, 2 runs (1 to 2 atoms): 16 to 213 s each on 4 vCPUs (AMD EPYC).", "CCSD(T) in a quadruple-zeta basis, in PySCF, 5 runs (1 atoms): 6 to 21 s each on 4 vCPUs (AMD EPYC).", "ωB97X-D3(BJ) relaxations of an anion, in PySCF (1 atoms): 44 s on 4 vCPUs (AMD EPYC)."]}